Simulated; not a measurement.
{"formula": "ZnInMoO4", "space_group": "Imma", "property": "lattice thermal conductivity", "of": {"temperature_K": 600}, "method": {"name": "the phonons' Boltzmann equation with three-phonon, four-phonon and isotope scattering but none by spins, and wave-like tunnelling between branches, on forces from r²SCAN+U", "program": "The DFT code, phono3py 4.13 and FourPhonon 1.3, with our own scripts for the force constants", "known_error": "In our test of r²SCAN near 300 K on 44 crystals that are bonded in three dimensions, it lay typically 13% above single crystals' measured values and 50% above polycrystals', and one in ten was off by a factor of 2. None of those was a metal or a magnet, or held hydrogen."}, "notes": ["The crystal is taken as perfectly ordered, and any mixing of its elements on one kind of site, as in a solid solution, would usually lower the conductivity, and greatly if their masses differ widely.", "The conductivity is a mean over directions, for the perfect lattice as it is at 0 K, whether or not that survives to this temperature.", "The force constants were fitted to the forces in 50 randomly displaced supercells, with Born charges found by perturbation theory with PBEsol+U, on the crystal as relaxed in that, with a U of 4.38 eV on Mo.", "The strongest bonds set the cubic forces' share, which says little of a loosely held atom.", "The carriers' medians are weighted by the heat that each mode carries, and that of the free path needn't be the product of the other two. These medians follow whichever modes still carry the heat, so more scattering can raise them.", "Branches are counted from the lowest at each wavevector.", "The phonons' mesh has 630 wavevectors, and a listed mode's share of the heat is that of all its equivalent wavevectors together. The modes nearest Γ also stand for the longer waves that the mesh misses, so their shares, and those of the lowest frequencies, depend on the mesh.", "Tunnelling between branches is in the conductivity, and is left out of the shares of the heat and of the medians.", "An element's sites are numbered in the order in which the structure lists them.", "The heat capacity and the diffusivity too are the vibrations' alone.", "Wavevectors q are in the reciprocal axes of the conventional cell.", "The remaining notes are on the crystal's structure and ground state.", "The gap in r²SCAN+U may be too narrow, but a U on Mo or W can also open a gap in a crystal that is really a metal.", "r²SCAN+U can choose the wrong magnetic order, or give one to a crystal that really has none."], "caution": "The crystal's structure or ground state is in some doubt; see the notes after the results.", "structure": {"cell": {"a": 6.348, "b": 6.091, "c": 8.958}, "sites": [["Zn", "4e", 0, 0.25, 0.6232], ["In", "4c", 0.25, 0.25, 0.25], ["Mo", "4a", 0, 0, 0], ["O", "8h", 0, 0.0087, 0.2392], ["O", "8i", 0.2399, 0.25, 0.006]], "relaxed_in": "r²SCAN+U (U = 2.7 eV on Mo)", "starting_structure": "a calculated one from the Alexandria database"}, "values": {"conductivity_W_per_m_K": 9.7, "conductivity_by_axis_W_per_m_K": {"a": 10, "b": 8.8, "c": 10}, "isotopically_pure_conductivity_W_per_m_K": 9.8, "conductivity_in_100_nm_grains_W_per_m_K": 5.3, "conductivity_by_axis_within_one_100_nm_grain_W_per_m_K": {"a": 5.8, "b": 4.8, "c": 5.4}, "frequency_below_which_heat_is_carried_in_100_nm_grains_cm-1": {"50%": 74, "90%": 180}, "percent_of_heat_by_the_lowest_three_branches_in_100_nm_grains": 71, "lattice_thermal_diffusivity_mm2_per_s": 3.1, "isochoric_heat_capacity_MJ_per_m3_K": 3.14, "heat_carriers": {"median_free_path_nm": 76, "median_speed_km_per_s": 2.9, "median_lifetime_ps": 22, "percent_of_heat_capacity_that_carries_half_the_heat": 0.52}, "frequency_below_which_heat_is_carried_cm-1": {"50%": 55, "90%": 140}, "percent_of_heat_by_frequency_cm-1": {"0 to 20": 4, "20 to 40": 29, "40 to 60": 24, "60 to 80": 16, "80 to 100": 9, "100 to 120": 4, "120 to 140": 3, "140 to 160": 2, "160 to 180": 3, "180 to 200": 2, "over 200": 4}, "percent_of_heat_by_branch": {"1": 30, "2": 36, "3": 17, "4": 2, "5": 2, "6": 1, "7 to 42": 12}, "modes_that_carry_the_most_heat": [{"branch": 1, "at": "q = (0, 0, 1/5)", "equivalent_wavevectors": 2, "frequency_cm-1": 23, "speed_km_per_s": 3.0, "lifetime_ps": 210, "percent_of_heat": 3.2}, {"branch": 2, "at": "q = (0, 1/9, 0)", "equivalent_wavevectors": 2, "frequency_cm-1": 19, "speed_km_per_s": 3.0, "lifetime_ps": 250, "percent_of_heat": 2.9}, {"branch": 2, "at": "q = (1/7, 1/9, 0)", "equivalent_wavevectors": 4, "frequency_cm-1": 30, "speed_km_per_s": 3.0, "lifetime_ps": 110, "percent_of_heat": 2.6}, {"branch": 2, "at": "q = (1/7, 1/9, 1/5)", "equivalent_wavevectors": 8, "frequency_cm-1": 38, "speed_km_per_s": 3.1, "lifetime_ps": 60, "percent_of_heat": 2.6}, {"branch": 2, "at": "q = (1/7, 0, 0)", "equivalent_wavevectors": 2, "frequency_cm-1": 24, "speed_km_per_s": 3.1, "lifetime_ps": 160, "percent_of_heat": 2.6}, {"branch": 2, "at": "q = (0, 0, 1/5)", "equivalent_wavevectors": 2, "frequency_cm-1": 23, "speed_km_per_s": 3.0, "lifetime_ps": 170, "percent_of_heat": 2.5}, {"branch": 3, "at": "q = (1/7, 0, 0)", "equivalent_wavevectors": 2, "frequency_cm-1": 48, "speed_km_per_s": 6.2, "lifetime_ps": 36, "percent_of_heat": 2.3}, {"branch": 3, "at": "q = (0, 1/9, 0)", "equivalent_wavevectors": 2, "frequency_cm-1": 33, "speed_km_per_s": 5.4, "lifetime_ps": 57, "percent_of_heat": 2.0}], "heat_capacity_weighted_anharmonic_linewidth_percent_of_frequency": 2.3, "cubic_forces_at_classical_thermal_displacements_percent_of_harmonic": 24, "four_phonon_percent_of_heat_carrying_phonons_scattering": 9, "tunnelling_percent_of_conductivity": 4}, "ground_state": {"method": "r²SCAN+U", "program": "dft", "energy_above_hull_meV_per_atom": 26, "magnetic_order": "antiferromagnetic"}, "notes_on_the_results": {"notes": ["The forces are those of the antiferromagnetic state that was calculated, at 0 K. Its spins then have less symmetry than the crystal, so the fit averages the force constants over their domains, and misses the harmonic forces by 0.9%. Heat that the spins carry is left out, and so is their scattering of phonons. That scattering would lower the lattice's part, above all where the spins are disordered. In our test at 300 K, MnF₂, MnO and MnTe, and NiO and Fe₂O₃ with a U, came out at 0.7 to 1.4 times their measured conductivities, but Cr₂O₃ at 3.4 times.", "The conductivity would be 10% higher without four-phonon scattering, and unchanged in the relaxation-time approximation.", "Our own correction for the longest sound waves, which phono3py's mesh samples poorly, gives 15% of the conductivity.", "The grains' walls are taken to scatter every phonon. The conductivity in grains includes 0.41 W/(m K) of tunnelling, which was calculated again with the walls' scattering added to the modes' widths. The values by axis within one grain include tunnelling.", "Tunnelling isn't calculated again for the mean values without four-phonon scattering and with one isotope of each element, but is held at 0.41 W/(m K).", "By the fitted force constants, the lowest optical mode at Γ is 98 cm⁻¹, with 74% of its kinetic energy on In and 18% on Mo; and the lowest mode of the waves that double the cell, at q = (0, 1/2, 1/2), is 75 cm⁻¹, moving the atoms mostly along a, with 75% of its kinetic energy on In and 13% on O (11% on O1). A mode can be low because its atoms are heavy, so these shares needn't show which atom is held most loosely.", "A separate calculation of its harmonic spectrum, by frozen waves, found no imaginary mode at its own wavevectors.", "The remaining notes are on the crystal's structure and ground state.", "A U works against bonds between atoms of Mo or W, and favours moments in their place. In this crystal, atoms of Mo or W have moments, and their polyhedra share edges or faces. Not all such neighbours really bond. But if these do, their moments, their couplings and the gap may be false, and a form with shorter bonds may be more stable. An oxide may also seem much more stable than it is: of 36 with such moments, the U lowered the energy above the hull in 28, and by over 100 meV per atom in 11."]}, "run_times": {"this_property": ["Drawing of randomly displaced supercells: 2 s on 4 vCPUs (AMD EPYC).", "r²SCAN+U single point, 54 runs (spin-polarised): from 29 s (84 atoms, 6 k-points) to 3.2 min (140 atoms, 12 k-points) on 16 vCPUs (AMD EPYC), summing to 63 min.", "PBEsol+U single point (28 atoms, 30 k-points, spin-polarised): 16 s on 4 vCPUs (AMD EPYC).", "PBEsol+U single point (28 atoms, 108 k-points, spin-polarised): 20 s on 16 vCPUs (AMD EPYC).", "PBEsol+U relaxation (28 atoms, 30 k-points, spin-polarised, 5 steps): 12 s on 16 vCPUs (AMD EPYC).", "PBEsol+U single point with band energies, 2 runs (28 atoms, 108 k-points, spin-polarised): 16 s (bands at 17 k-points) and 31 s (bands at 77 k-points) on 16 vCPUs (AMD EPYC).", "PBEsol+U DFPT permittivity and Born charges with their ground state (28 atoms, 64 k-points, further k-points of its own for the field's response, spin-polarised): 1.8 min on 16 vCPUs (AMD EPYC).", "phono3py and FourPhonon, phonon Boltzmann transport with three-phonon scattering and randomly sampled four-phonon processes, after a fit of force constants to given forces (14 atoms, 630 three-phonon q-points): 3.6 min on 16 vCPUs (Intel Xeon).", "Together these used 18 vCPU-hours."]}}